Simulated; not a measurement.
{"formula": "MgNiSi2", "space_group": "Cmcm", "property": "electric field gradients and quadrupole couplings", "method": {"name": "r²SCAN", "program": "our DFT code", "known_error": "In our tests on 74 crystals, 83 quadrupole couplings of various elements lay typically 10% from the measured ones, and within 25% four times in five, though small ones can be far off."}, "notes": ["The gradients are for atoms at rest. Vzz is the tensor's principal value of largest size. A coupling is the size of eQVzz/h, for the isotope's tabulated quadrupole moment Q (Stone, IAEA, INDC(NDS)-0833, 2021).", "The gradient at Ni is less sure than the known error says. In our repeats of gradients over 0.3 × 10²¹ V/m² that passed our other checks, our DFT code's and VASP's sizes differed by over a quarter at 17 of 48 sites of Ni and 12 of 44 of Ir, against 4% of all others."], "caution": "Some of these results are doubtful; see the notes after them.", "structure": {"cell": {"a": 3.682, "b": 8.921, "c": 6.743}, "sites": [["Mg", "4c", 0, 0.0656, 0.25], ["Ni", "4c", 0, 0.7855, 0.25], ["Si", "8f", 0, 0.3547, 0.0484]], "relaxed_in": "r²SCAN", "starting_structure": "a calculated one from the Alexandria database"}, "values": {"sites": {"Mg": {"Vzz_1e21_V_per_m2": -1.77, "asymmetry": 0.98, "isotope": "25Mg", "quadrupole_coupling_size_MHz": 8.5, "highest_NQR_line_MHz": 2.25}, "Ni": {"Vzz_1e21_V_per_m2": -0.37, "asymmetry": 0.52, "isotope": "61Ni", "quadrupole_coupling_size_MHz": 1.43, "highest_NQR_line_MHz": 0.748}, "Si": {"Vzz_1e21_V_per_m2": 2.77, "asymmetry": 0.02}}}, "ground_state": {"method": "r²SCAN", "program": "our DFT code", "energy_above_hull_meV_per_atom": 64, "magnetic_order": "none"}, "notes_on_the_results": {"notes": ["At Ni and Si, a coarser mesh of k-points may change the gradient by up to a quarter, or by 0.04 × 10²¹ V/m² where it is small.", "Where the asymmetry is near 1, Vzz's sign and axis say little.", "The remaining notes are on the crystal's structure and ground state.", "Another structure of this formula, one from Alexandria in space group P2_1/m, lies 29 meV per atom below the crystal."]}, "run_times": {"this_property": ["Our DFT code, r²SCAN single point with electric field gradients, 2 runs (8 atoms): 11 s (3,456 k-points) and 15 s (1,728 k-points) on 16 vCPUs."]}}